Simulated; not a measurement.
{"property": "adsorption energy", "adsorbate": "Si(OEt)4", "adsorbate_name": "tetraethoxysilane", "adsorbate_formula": "C8H20O4Si", "surface": "TiN(111), with a full layer of NH in the places of the next N", "series": ["Adsorption of the compounds SiX4 on TiN(111), with a full layer of NH in the places of the next N, changing the ligands", "Adsorption of Si(OEt)4 on NHx-ended nitrides, changing the nitride", "Adsorption of Si(OEt)4 on TiN(111), changing how the surface is ended"], "definition": "The energy of the slab with one adsorbate, less those of the relaxed clean slab and the free adsorbate, so that a negative one means binding. It has no zero-point, thermal or spin–orbit term.", "method": "Plane-wave PAW DFT, with a dipole correction and Gaussian smearing of 0.2 eV, extrapolated to none. r²SCAN+rVV10 relaxed the slabs at a cutoff of 570 eV with a shifted 2×2 mesh, and their energies are single points with a shifted 3×3 mesh. rev-vdW-DF2 and vdW-DF2 each relaxed the lowest structure and its references again, with no search of its own (so a looser form may be lower in it) and with the slab scaled to its own lattice, at 510 eV (570 for vdW-DF2). The free adsorbate is in a box, at Γ with 0.01 eV of smearing, relaxed from a conformer that the learned potential OrbMol chose. The DFT code's cutoffs are the middle of a smooth edge, and its single points have its search for lower electronic states. The slab's runs have no spin.", "slab": "The slab was cut from the bulk crystal, with 7 atomic layers, of which 4 are Ti. The lowest 3 are held at the bulk's places. A held layer of O covers its back. Its pattern was then repeated in a wider cell. Its cell has 76 Ti, 76 N, 19 H and 19 O, and one adsorbate on one side, which is 0.68 per nm².", "search": "The learned potential PET-MAD with D3 and another learned potential proposed poses from 240 starts and 48 further moves. DFT took a few steps in 10 trials, and went on to relax 4. The search was for the whole molecule, and didn't look for its reactions, whose products may lie much lower. Starts were put in contact, so a barrier may lie between the gas and a structure here.", "known_errors": "This sort of face wasn't checked against measurements. On others r²SCAN+rVV10 mostly bound small adsorbates too strongly, with mean errors of 23% for atoms, radicals and CO on bare metals, 31% for other molecules there and 41% on bare conducting compounds. Against the RPA on its own structures, on Cu, Ru, Mo and TiN, r²SCAN+rVV10 bound molecules more strongly by 0.42 eV on average (44%, in 38 cases), and atoms and radicals by 0.45 eV (12%, in 17). rev-vdW-DF2 did so by 21% and 13%. In 70 random cases, two searches that were at least as thorough as this one differed by over 0.05 eV in five (by up to 1.2 eV, or about 50%), and in a sixth only one of them found a minimum with the molecule whole. So a lower structure is missed in a few per cent or more. In 25 cases, 1.3 to 2 times the area moved the energy by 0.02 eV on average (1%), and 0.19 at most. On ten metallic faces two more held layers moved CO's and O's energies by 0.06 eV on average (2%), and by 0.13 at most.", "notes": ["The full, ordered layer is an idealised ending."], "adsorption_energy_eV": {"r²SCAN+rVV10": -0.86, "rev-vdW-DF2": -0.74, "vdW-DF2": -0.78}, "agreement": "The 3 functionals agree on the sign. They span 0.12 eV, or 14% of r²SCAN+rVV10's value.", "log10_of_the_desorption_rate_per_s": {"about": "Only an estimate, which takes the binding energy for the barrier. Its prefactor of 1e16 per second is assumed, and could be off by two or three powers of ten. Each 0.1 eV of error in the energy is about another, and r²SCAN+rVV10 mostly binds too strongly, so the true rate is probably higher, and may lie outside the range. A reaction may come first.", "150 °C": {"r²SCAN+rVV10": 6, "range_over_the_functionals": [6, 7]}, "300 °C": {"r²SCAN+rVV10": 8, "range_over_the_functionals": [8, 9]}}, "in_r²SCAN+rVV10": {"geometry": {"about": "A bond here is a distance within 0.4 Å of the sum of two covalent radii, or 0.3 Å with H.", "binding": "No atom of it is within bonding distance of the surface, and it has no ordinary hydrogen bond.", "pair_that_comes_nearest_to_a_bond_ang": {"adsorbate O to surface H": 2.39}, "height_of_its_lowest_O_over_the_outermost_N_ang": 2.99, "largest_move_in_the_slab_but_for_H_ang": {"Ti": 0.03}, "shortest_distance_to_its_periodic_images_ang": 4.58}, "parts_of_the_energy_eV": {"straining_the_slab": 0.04, "straining_the_adsorbate": 0.04, "between_its_periodic_images_without_the_slab": -0.01, "joining_the_two_in_those_shapes": -0.93}, "rVV10's_term_within_the_whole_eV": -0.64, "bader_charges_e": {"net_on_the_adsorbate's_atoms": -0.02}, "dipole_of_the_free_adsorbate_debye": 0.01, "work_function_clean_and_covered_eV": [2.49, 2.34], "other_relaxed_structures": [{"binding": "No atom of it is within bonding distance of the surface. It accepts 1 hydrogen bond.", "energy_from_the_same_zero_eV": -0.86}, {"binding": "No atom of it is within bonding distance of the surface, and it has no ordinary hydrogen bond.", "energy_from_the_same_zero_eV": -0.8}], "structure": {"about": "In Å, from the slab's nearest atom, with z along the outward normal.", "cell_ang": [[13.02, 0.0, 0.0], [-6.51, 11.276, 0.0], [0.0, 0.0, 34.0]], "adsorbate": ["Si -0.98 -2.56 3.04", "C 2.77 -3.38 2.45", "C 1.31 -3.76 2.28", "O 0.51 -2.58 2.38", "H 2.94 -2.93 3.43", "H 3.06 -2.66 1.68", "H 3.40 -4.26 2.35", "H 1.01 -4.48 3.05", "H 1.14 -4.21 1.30", "C -4.25 -2.47 2.34", "C -3.32 -3.67 2.30", "O -1.97 -3.29 1.98", "H -5.28 -2.80 2.49", "H -3.98 -1.80 3.16", "H -4.20 -1.92 1.40", "H -3.33 -4.21 3.25", "H -3.63 -4.36 1.51", "C 0.75 -2.59 5.84", "C -0.74 -2.83 5.72", "O -1.09 -3.36 4.45", "H 1.31 -3.51 5.66", "H 1.08 -1.83 5.12", "H 1.00 -2.23 6.85", "H -1.07 -3.56 6.46", "H -1.29 -1.90 5.89", "C 0.00 0.76 2.43", "C -1.34 0.05 2.40", "O -1.36 -1.01 3.36", "H 0.81 0.07 2.18", "H 0.01 1.57 1.69", "H 0.19 1.18 3.42", "H -2.14 0.74 2.67", "H -1.55 -0.34 1.40"], "nearest_atoms_of_the_slab": ["H 0.00 0.00 0.00", "H 0.18 -2.84 0.00", "H -4.95 -3.52 0.01", "H -2.03 -4.62 0.00", "H 3.03 -4.14 0.01", "H 0.56 -5.95 0.02", "H -5.26 -0.53 0.01", "H -2.43 -1.89 0.00", "H -0.44 3.04 0.01", "H 2.60 -1.14 0.01", "H -2.86 1.23 0.01", "H -4.54 -6.51 0.02", "N 0.24 -2.93 -1.01", "N -0.09 0.03 -1.01", "H 2.31 1.81 0.02", "H 5.39 -2.34 0.02", "N 0.59 -5.90 -1.00", "N -4.89 -3.53 -1.00", "N -2.15 -4.71 -1.01", "N -2.49 -1.75 -1.00", "N -5.24 -0.56 -1.00", "N 2.99 -4.12 -1.00", "N -0.44 3.00 -1.00", "N 2.64 -1.15 -1.00", "N -2.84 1.22 -1.00", "Ti 1.27 -4.32 -2.05", "N -4.55 -6.49 -1.00", "H 5.73 -5.31 0.01"]}}, "as_the_other_functionals_relaxed_it": {"rev-vdW-DF2": {"lattice_longer_by_percent": 0.1, "distance_from_its_O_to_H_ang": 2.42}, "vdW-DF2": {"lattice_longer_by_percent": 2.5, "distance_from_its_H_to_H_ang": 2.2}}, "orbital_levels_from_the_vacuum_eV": {"about": "An empty level within 1.2 eV of the vacuum is left out.", "r²SCAN+rVV10": {"free_adsorbate": {"highest_filled": -6.66}}}, "runs_below": "They are those on the slab with its adsorbate, and any that ran out of memory. The references' had like inputs, and are left out with their warnings. The first steps were stopped after six on purpose, which the DFT code can call a failure.", "run_times": ["run in the DFT code that needed more memory, 8 runs: 47 to 379 s each on 8 vCPUs (AMD EPYC, Intel Xeon).", "relaxations with a learned potential, and not DFT (223 atoms): 35 s on one shared H100.", "search for poses with the learned potential PET-MAD-S 1.6.0 and D3 (223 atoms): 3,792 s on 16 vCPUs (AMD EPYC).", "r²SCAN+rVV10 first steps from several poses in the DFT code, 3 runs (223 atoms): 802 to 2,414 s each on 16 vCPUs (AMD EPYC).", "r²SCAN+rVV10 relaxation, 3 runs (223 atoms): 120 to 385 s each on 16 vCPUs (AMD EPYC).", "r²SCAN+rVV10 single point, 4 runs (223 atoms): 302 to 658 s each on 32 vCPUs (AMD EPYC).", "rev-vdW-DF2 relaxation (223 atoms): 509 s on 16 vCPUs (AMD EPYC).", "rev-vdW-DF2 single point (223 atoms): 135 s on 32 vCPUs (AMD EPYC).", "vdW-DF2 relaxation (223 atoms): 621 s on 16 vCPUs (AMD EPYC).", "vdW-DF2 single point (223 atoms): 283 s on 32 vCPUs (AMD EPYC)."]}